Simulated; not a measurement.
{"guest": "Zn", "face": "RuAl(100)", "about": "Zn in place of Al, from the face inwards. That bears on whether it gathers at the face of a growing film of RuAl, or is buried in it. The face was cut from the crystal with a = 2.99 Å, with Al outermost.", "method": "Plane-wave PAW DFT in VASP 6.6.1, with its usual datasets at 450 eV. rev-vdW-DF2 made the structures, from the proposals of the learned potential PET-MAD. RPBE, BEEF-vdW and r²SCAN+rVV10 are single points on those, with all lengths scaled to each one's own lattice. The face is an ideal one, in a small cell with no other defect, and energies are electronic unless they say otherwise. The slab is Al40Ru32, 11.8 Å thick with its lowest 24 atoms held, in a cell of 0.72 nm² by 25.5 Å. Its k-mesh is 3×3 for structures and 4×4 shifted for energies, which are extrapolated from a Gaussian smearing of 0.2 eV, and have a dipole correction. The slab's runs have no spin, and each state was tested for a magnet from one start in rev-vdW-DF2. Against rev-vdW-DF2's, lengths are +1.0% in RPBE, +0.6% in BEEF-vdW, -0.4% in r²SCAN+rVV10. The guest is counted from solid Zn, and the atom that it replaces from solid Al, which needn't be in equilibrium with this compound.", "search": "One Al atom was replaced in each of 3 of its planes. At each site, PET-MAD relaxed 32 starts up to 1.5 Å off the site, and DFT the lowest one or two that stayed within 2.4 Å of it and left the other atoms on theirs. Any structure in which whole planes of the film had slid was set aside, even if lower, since these values are for the unfaulted film. The guest may be lower between the atoms, on top of the face, or where a neighbour has filled the site, none of which is sought here, and nor is any barrier.", "known_errors": ["Our check against measurements, mostly quoted ones, had only lone atoms in pure metals, with no halogen and only two on a lattice site. It added the interstitials' zero-point energies. For the deepest H's energy against the enthalpy of solution in the bulk, in 14 cases (H), rev-vdW-DF2 was off by a mean 0.11 eV (24% of their mean size), and by 21% in the changes between them, which met our mark. The first figure is 42% in RPBE, 52% in BEEF-vdW and 23% in r²SCAN+rVV10. For the face's state against the deepest, beside the enthalpy of segregation, in 15 cases (C, S, Si and H), rev-vdW-DF2 was off by a mean 0.29 eV (23% of their mean size), and by 56% in the changes between them, which missed our mark. The first figure is 25% in RPBE, 25% in BEEF-vdW and 30% in r²SCAN+rVV10. Those on a lattice site were off by 0.70 eV (50%) and 0.75 eV (79%), against measurements that we had marked beforehand as weak.", "In random samples, the differences between a case's states and tops moved by a mean 0.01 eV (1% of their mean size) and at most 0.10 eV, in 174 cases, with two more k-points each way in rev-vdW-DF2. Lone atoms' formation energies then moved by a mean 0.01 eV (1% of their mean size) and at most 0.14 eV, in 171 cases. The Bader charges' grid wasn't tested.", "Our DFT code, a second code with its own datasets, differed on the energies between states and tops by a mean 0.02 eV (1% of their mean size) and at most 0.14 eV, in 122 cases, and in r²SCAN+rVV10 by a mean 0.02 eV (1% of their mean size) and at most 0.15 eV, in 122 cases. It didn't repeat the formation energies.", "On lattice sites, a larger slab moved those differences in rev-vdW-DF2 by a mean 0.11 eV (13% of their mean size) and at most 0.53 eV, in 18 cases, and the formation energies by a mean 0.09 eV (5% of their mean size) and at most 0.59 eV, in 20 cases.", "Between the atoms, a larger slab moved those differences in rev-vdW-DF2 by a mean 0.08 eV (4% of their mean size) and at most 0.37 eV, in 9 cases, and the formation energies by a mean 0.05 eV (4% of their mean size) and at most 0.20 eV, in 9 cases.", "With three times the starts, on the same potential, 1 of 119 states and 1 of 15 tops were new or over 0.05 eV lower."], "sites": [{"site_under_the_outermost_atoms_Å": 0.0, "the_guest_lies": "in the site", "formation_energy_eV": {"rev-vdW-DF2": 0.69, "RPBE": 0.64, "BEEF-vdW": 0.6, "r²SCAN+rVV10": 0.82, "range": "0.22 eV, 32% of their mean size", "signs": "agree"}, "energy_over_that_at_5.8_Å_eV": {"rev-vdW-DF2": -1.01, "RPBE": -1.07, "BEEF-vdW": -1.13, "r²SCAN+rVV10": -1.0, "range": "0.13 eV, 12% of their mean size", "signs": "agree"}, "in_rev-vdW-DF2": {"move_off_the_site_Å": 0.19, "height_over_the_clean_face's_outermost_atoms_Å": 0.19, "nearest_neighbours_Å": {"Ru": [2.56, 2.56, 2.56, 2.56], "Al": [2.98, 2.98, 2.98, 2.98, 2.99]}, "bader_charge_e": 0.15, "largest_move_of_a_film_atom_Å": 0.02, "it_and_its_neighbours_Å": "Zn 0.00 0.00 0.19; Ru 0.00 -2.11 -1.27; Ru 2.11 0.00 -1.27; Ru -2.11 0.00 -1.27; Ru 0.00 2.11 -1.27; Al 2.10 2.10 0.00; Al -2.10 -2.10 0.00; Al -2.10 2.10 0.00; Al 2.10 -2.10 0.00; Al 0.00 0.00 -2.81"}}, {"site_under_the_outermost_atoms_Å": 2.8, "the_guest_lies": "in the site", "formation_energy_eV": {"rev-vdW-DF2": 1.53, "RPBE": 1.55, "BEEF-vdW": 1.55, "r²SCAN+rVV10": 1.63, "range": "0.10 eV, 6% of their mean size", "signs": "agree"}, "energy_over_that_at_5.8_Å_eV": {"rev-vdW-DF2": -0.17, "RPBE": -0.17, "BEEF-vdW": -0.17, "r²SCAN+rVV10": -0.19, "range": "0.02 eV, 11% of their mean size", "signs": "agree"}, "in_rev-vdW-DF2": {"move_off_the_site_Å": 0.02, "height_over_the_clean_face's_outermost_atoms_Å": -2.79, "nearest_neighbours_Å": {"Ru": [2.6, 2.6, 2.6, 2.6, 2.63, 2.63, 2.63, 2.63], "Al": [2.79, 2.99, 2.99, 2.99, 2.99, 3.0]}, "bader_charge_e": 0.25, "largest_move_of_a_film_atom_Å": 0.02, "it_and_its_neighbours_Å": "Zn 0.00 0.00 -2.79; Ru 0.00 2.11 -4.30; Ru 2.11 0.00 -4.30; Ru -2.12 0.00 -4.30; Ru 0.00 -2.12 -4.30; Ru 0.00 -2.12 -1.24; Ru -2.12 0.00 -1.24; Ru 2.12 0.00 -1.24; Ru 0.00 2.12 -1.24; Al 0.00 0.00 0.00; Al -2.12 2.12 -2.81; Al 2.12 -2.12 -2.81; Al -2.12 -2.12 -2.81; Al 2.12 2.12 -2.81; Al 0.00 0.00 -5.79"}}, {"site_under_the_outermost_atoms_Å": 5.8, "the_guest_lies": "in the site", "formation_energy_eV": {"rev-vdW-DF2": 1.7, "RPBE": 1.71, "BEEF-vdW": 1.73, "r²SCAN+rVV10": 1.82, "range": "0.12 eV, 7% of their mean size", "signs": "agree"}, "in_rev-vdW-DF2": {"move_off_the_site_Å": 0.0, "height_over_the_clean_face's_outermost_atoms_Å": -5.79, "nearest_neighbours_Å": {"Ru": [2.59, 2.59, 2.59, 2.59, 2.59, 2.59, 2.6, 2.6], "Al": [2.98, 2.99, 3.0, 3.0, 3.0, 3.0]}, "bader_charge_e": 0.26, "largest_move_of_a_film_atom_Å": 0.01, "it_and_its_neighbours_Å": "Zn 0.00 0.00 -5.79; Ru 0.00 2.12 -7.28; Ru -2.12 0.00 -7.28; Ru 2.12 0.00 -7.28; Ru 0.00 -2.12 -7.28; Ru 0.00 -2.12 -4.30; Ru 2.12 0.00 -4.30; Ru -2.12 0.00 -4.30; Ru 0.00 2.12 -4.30; Al 0.00 0.00 -2.81; Al 0.00 0.00 -8.78; Al 2.12 -2.12 -5.79; Al -2.12 -2.12 -5.79; Al 2.12 2.12 -5.79; Al -2.12 2.12 -5.79"}}], "run_times": ["rev-vdW-DF2 single points on a crystal at several volumes in VASP, 3 runs (1 to 2 atoms): 364 to 471 s each on 16 vCPUs (AMD EPYC).", "RPBE single points on a crystal at several volumes in VASP, 3 runs (1 to 2 atoms): 19 to 47 s each on 16 vCPUs (AMD EPYC).", "BEEF-vdW single points on a crystal at several volumes in VASP, 3 runs (1 to 2 atoms): 263 to 378 s each on 16 vCPUs (AMD EPYC, Intel Xeon).", "r²SCAN+rVV10 single points on a crystal at several volumes in VASP, 3 runs (1 to 2 atoms): 96 to 166 s each on 16 vCPUs (AMD EPYC).", "a search with the learned potential PET-MAD, 4 runs (72 atoms): 40 to 59 s each on 16 vCPUs (AMD EPYC).", "rev-vdW-DF2 relaxation of a slab in VASP, with the learned potential PET-MAD choosing the steps, 5 runs (72 atoms): 759 to 1,568 s each on 16 vCPUs (AMD EPYC, Intel Xeon).", "rev-vdW-DF2 single point on a slab in VASP, with Bader's charges by critic2, 4 runs (72 atoms): 546 to 734 s each on 16 vCPUs (AMD EPYC, Intel Xeon).", "RPBE, BEEF-vdW and r²SCAN+rVV10 single points on a slab in VASP, 4 runs (72 atoms): 3,207 to 5,420 s each on 16 vCPUs (AMD EPYC, Intel Xeon).", "rev-vdW-DF2 test for spin in VASP, 4 runs (72 atoms): 1,502 to 2,073 s each on 16 vCPUs (AMD EPYC, Intel Xeon)."]}